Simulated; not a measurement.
{"formula": "La2VN3", "space_group": "Immm", "property": "a calculation that gave no result", "of": {"calculation": "magnetocrystalline anisotropy", "settings": {"functional": "r2SCAN", "self-consistent": false}}, "method": {"name": "magnetocrystalline anisotropy, for the crystal as relaxed in r²SCAN", "program": "dft"}, "notes": ["The remaining notes are on the crystal's structure and ground state.", "r²SCAN can give a metal moments that are too large, or that the real one lacks, and can choose the wrong order."], "caution": "The crystal's structure or ground state is in some doubt; see the notes after the results.", "structure": {"cell": {"a": 3.634, "b": 3.921, "c": 12.886}, "sites": [["La", "4i", 0, 0, 0.3548], ["V", "2a", 0, 0, 0], ["N", "2d", 0.5, 0, 0.5], ["N", "4i", 0, 0, 0.1524]], "relaxed_in": "r²SCAN", "starting_structure": "a calculated one, made by putting other elements into a structure from the Materials Project or the Crystallography Open Database and relaxing it with the learned potential PET-OMat"}, "ground_state": {"method": "r²SCAN", "program": "dft", "energy_above_hull_meV_per_atom": 62, "magnetic_order": "antiferromagnetic"}, "notes_on_the_results": {"notes": ["The anisotropy is not settled, since the spins' response to spin–orbit coupling could not be solved.", "The remaining notes are on the crystal's structure and ground state.", "The crystal lies 62 meV per atom above another structure of this formula, one built by analogy with a form of Sr₂VN₃, in space group C2/c.", "The ground state's bands, in r²SCAN, touch or overlap only slightly, and that functional can close a real gap."]}, "run_times": {"this_calculation": ["r²SCAN single point with force-theorem magnetic anisotropy, stopped by an error (12 atoms, 225 k-points, spin-polarised): 88 s on 16 vCPUs (Intel Xeon)."]}}